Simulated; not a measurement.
{"formula": "SrCrP2O7", "space_group": "P2_1/c", "property": "relaxed structure and formation energy", "method": {"name": "r²SCAN+U (U = 1 eV on Cr)", "program": "dft", "known_error": "On oxides and halides with a U in our tests, it missed measured formation enthalpies by 0.03 eV per atom and volumes by 1% on average. Its competing phases and elements may have used any of our builds. Put on one zero, their energies agreed within 0.13 meV per atom in nine of ten, but about one magnetic run in fifty ended in another state."}, "notes": ["A learned potential took the relaxation's first steps, and DFT finished it. No distortion of lower symmetry was looked for, except any that an order of spins or orbitals brings, so the crystal may be unstable against one.", "The hull is built from a list of measured and predicted phases of these elements, in the same method. Most of those were relaxed by a learned potential and then loosely by DFT, which in a few left the potential's cell as it was.", "The energies of the metals with a U, and of O₂, F₂ and Cl₂, each have a shift that is fitted to measured formation enthalpies.", "A label such as P1 counts that element's sites, in the structure's order.", "The formation energy is relative to fcc Sr (ferromagnetic in r²SCAN, unlike the real metal; the moments lower that metal by about 8 meV per Sr atom), Cr's fitted energy, black P (measured enthalpies usually start from red P or else from white P, which lies higher) and O₂'s fitted energy.", "Our list of phases has no other structure of this formula, so none was compared.", "Its gap is called direct or indirect in the zone of the magnetic cell, which is twice as large as the crystal's primitive cell and folds its bands.", "In our tests on oxides, the gap in r²SCAN with a U missed measured ones by 0.5 eV on average, and was about as often too wide as too narrow.", "r²SCAN+U can choose the wrong magnetic order, or give one to a crystal that really has none."], "caution": "Some of these results are doubtful; see the notes after them.", "structure": {"cell": {"a": 5.441, "b": 8.302, "c": 13.639, "beta": 113.18}, "sites": [["Sr", "4e", 0.0081, 0.1574, 0.2215], ["Cr", "4e", 0.3206, 0.6448, 0.6108], ["P", "4e", 0.3285, 0.1973, 0.0141], ["P", "4e", 0.4072, 0.0389, 0.6612], ["O", "4e", 0.1244, 0.1815, 0.9013], ["O", "4e", 0.1842, 0.0616, 0.6995], ["O", "4e", 0.2577, 0.099, 0.0948], ["O", "4e", 0.3149, 0.1165, 0.5448], ["O", "4e", 0.3337, 0.6237, 0.7663], ["O", "4e", 0.3822, 0.6645, 0.472], ["O", "4e", 0.4748, 0.6351, 0.1498]], "relaxed_in": "r²SCAN+U (U = 1 eV on Cr)", "before_relaxation": {"source": "a measured one from the Crystallography Open Database", "space_group": "P2_1/c", "cell": {"a": 5.422, "b": 8.325, "c": 13.63, "beta": 113.05}, "sites": [["Sr", "4e", 0.0069, 0.1573, 0.2215], ["Cr", "4e", 0.3188, 0.6449, 0.6105], ["P", "4e", 0.3289, 0.198, 0.0149], ["P", "4e", 0.4077, 0.0392, 0.6615], ["O", "4e", 0.1245, 0.1818, 0.9021], ["O", "4e", 0.1885, 0.0633, 0.702], ["O", "4e", 0.2568, 0.0991, 0.0948], ["O", "4e", 0.3133, 0.1166, 0.5457], ["O", "4e", 0.3315, 0.6222, 0.7666], ["O", "4e", 0.3819, 0.6649, 0.4716], ["O", "4e", 0.4702, 0.6348, 0.1493]]}}, "values": {"formation_energy_eV_per_atom": -2.746, "energy_above_hull_meV_per_atom": 0, "band_gap_eV": 2.7, "gap_is_direct": true, "least_direct_gap_eV": 2.7, "density_g_per_cm3": 3.68, "volume_Å3_per_atom": 12.87, "magnetic_order": "antiferromagnetic", "kind_of_order_is_decided_in_this_method": true, "net_moment_μB_per_formula_unit": 0.0, "dimensions_of_bonding": 3, "is_polar": false, "nearest_neighbours_Å": {"P–O": 1.51, "Cr–O": 1.99, "Sr–O": 2.54}, "neighbours": {"Sr": "8 O at 2.54 to 2.85 Å [1 more O at 3.21 Å]", "Cr": "5 O (4 at 1.99 to 2.10 and 1 at 2.38 Å) [distorted CrO₅ square pyramid]", "P1 and P2": "4 O at 1.51 to 1.61 Å", "O1": "1 P at 1.51 Å, 1 Cr at 2.38 Å and 1 Sr at 2.64 Å", "O2": "1 P at 1.51 Å and 2 Sr at 2.54 and 2.58 Å", "O3, O6 and O7": "1 P at 1.51 to 1.54 Å, 1 Cr at 1.99 to 2.05 Å (P–O–Cr 116 to 144°) and 1 Sr at 2.63 to 2.67 Å", "O4": "2 P at 1.60 and 1.61 Å (128° apart)", "O5": "1 P at 1.54 Å, 1 Cr at 2.10 Å (P–O–Cr 110°) and 2 Sr at 2.65 and 2.85 Å"}, "shortest_distances_of_other_pairs_Å": {"Sr–Cr": 3.67}, "lowest_mixture_of_other_formulas": [{"formula": "SrCr2(P2O7)2", "space_group": "P-1", "share_of_atoms": 0.509, "formation_energy_eV_per_atom": -2.654, "structure_is_by_analogy": true}, {"formula": "Sr2P2O7", "space_group": "Pnma", "share_of_atoms": 0.367, "formation_energy_eV_per_atom": -3.117, "structure_is_from": "the Materials Project"}, {"formula": "Cr2O3", "space_group": "R-3c", "share_of_atoms": 0.106, "formation_energy_eV_per_atom": -2.375, "structure_is_from": "the Materials Project"}, {"formula": "P", "share_of_atoms": 0.018}], "energy_above_that_mixture_meV_per_atom": 0}, "measured": ["Measured at an unlisted temperature: a = 5.422 Å, b = 8.325 Å, c = 13.630 Å and β = 113.05° (Maaß and Glaum, Acta Crystallographica C, 2000; COD 2010834). The relaxed volume is the same. In the measured cell, the relaxed fractional coordinates put every atom within 0.04 Å of its measured place.", "Measured: volume 12.87 Å³/atom (293 K, diffraction)."], "notes_on_the_results": {"notes": ["Through its 8 O, Sr shares edges with 2 Sr, 2 Cr and 1 P, and corners with 2 Cr and 6 P. Through its 5 O, Cr shares edges with 2 Sr, and corners with 2 Sr and 5 P. Through its 4 O, P1 shares corners with 3 Sr, 3 Cr and 1 P (P–O–P 128°). Through its 4 O, P2 shares an edge with 1 Sr, and corners with 3 Sr, 2 Cr and 1 P (P–O–P 128°).", "The relaxed crystal is itself among the listed phases, one from the Materials Project, and the Materials Project or the COD lists a sample in its space group.", "Occupations of the d shells' natural orbitals, out of 1 for each spin, with U = 1 eV on Cr: Cr, majority 0.99 × 2, 0.98, 0.95, 0.21 and minority 0.15, 0.07, 0.05, 0.04, 0.03.", "The electrons with a U may settle in several states, and this is the lowest that a search found in this cell."]}, "run_times": {"relaxation_and_ground_state": ["The learned potential PET-OMat, first guess at the structure, which DFT may not use (44 atoms): 14 s on 4 vCPUs (AMD EPYC).", "r²SCAN+U single point, 22 runs (spin-polarised): from 10 s (44 atoms, 24 k-points, light settings) to 45 s (88 atoms, 36 k-points) on 16 vCPUs (AMD EPYC), summing to 8.0 min.", "r²SCAN+U search for the lowest filling of the orbitals (44 atoms, 6 k-points, spin-polarised, light settings): 62 s on 4 vCPUs (AMD EPYC).", "r²SCAN+U search for the lowest filling of the orbitals (88 atoms, 4 k-points, spin-polarised, light settings): 64 s on 16 vCPUs (Intel Xeon).", "r²SCAN+U relaxation (44 atoms, 24 k-points, spin-polarised, 8 steps): 29 s on 16 vCPUs (AMD EPYC).", "r²SCAN+U single point with band energies, 2 runs (88 atoms, 36 k-points, spin-polarised): 1.7 min (bands at 21 k-points) and 2.0 min (bands at 35 k-points) on 16 vCPUs (AMD EPYC).", "Together these used 3.6 vCPU-hours."]}}